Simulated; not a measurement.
{"formula": "Sc3Zr3TaN8", "space_group": "R-3m", "property": "electric field gradients and quadrupole couplings", "method": {"name": "r²SCAN", "program": "dft", "known_error": "In our tests on 74 crystals, 83 quadrupole couplings of various elements lay typically 10% from the measured ones, and within 25% four times in five, though small ones can be far off."}, "notes": ["The gradients are for atoms at rest. Vzz is the tensor's principal value of largest size. A coupling is the size of eQVzz/h, for the isotope's tabulated quadrupole moment Q (Stone, IAEA, INDC(NDS)-0833, 2021). A site's number counts its element's sites in the structure's order.", "Spin–orbit coupling is left out, which can move the gradients at and beside Ta. In our tests it moved some heavy elements' by next to nothing, and Bi's in Bi₂Se₃ by over half."], "caution": "Some of these results are doubtful; see the notes after them.", "structure": {"cell": {"a": 6.381, "c": 15.607}, "sites": [["Sc", "9d", 0.5, 0, 0.5], ["Zr", "9e", 0.5, 0, 0], ["Ta", "3a", 0, 0, 0], ["N", "6c", 0, 0, 0.2497], ["N", "18h", 0.1563, 0.8437, 0.077]], "relaxed_in": "r²SCAN", "starting_structure": "a calculated one from the Alexandria database"}, "values": {"sites": {"Sc": {"Vzz_1e21_V_per_m2": 0.73, "asymmetry": 0.49, "Vzz_axis": "at right angles to c", "isotope": "45Sc", "quadrupole_coupling_size_MHz": 3.9, "highest_NQR_line_MHz": 0.814}, "Zr": {"Vzz_1e21_V_per_m2": 1.86, "asymmetry": 0.93, "isotope": "91Zr", "quadrupole_coupling_size_MHz": 7.9, "highest_NQR_line_MHz": 2.11}, "Ta": {"Vzz_1e21_V_per_m2": -1.19, "asymmetry": 0.0, "isotope": "181Ta", "quadrupole_coupling_size_MHz": 91.5, "highest_NQR_line_MHz": 19.6}, "N1": {"Vzz_1e21_V_per_m2": -0.01}, "N2": {"Vzz_1e21_V_per_m2": -0.86, "asymmetry": 0.06, "isotope": "14N", "quadrupole_coupling_size_MHz": 0.424, "highest_NQR_line_MHz": 0.325}}}, "ground_state": {"method": "r²SCAN", "program": "dft", "energy_above_hull_meV_per_atom": 34, "magnetic_order": "none"}, "notes_on_the_results": {"notes": ["At Zr, Ta, N1 and N2, a coarser mesh of k-points may change the gradient by up to a quarter, or by 0.04 × 10²¹ V/m² where it is small.", "At N1 the asymmetry comes out as 0.00, and 14N's coupling and highest NQR line as 0.0068 and 0.0051 MHz. Only Vzz is given as a value, and it shows only that the gradient is near zero, since in a metal so small a one may be mostly the k-mesh's noise.", "Where the asymmetry is near 1, Vzz's sign and axis say little."]}, "run_times": {"this_property": ["r²SCAN single point with electric field gradients (15 atoms, 1,024 k-points): 9 s on 16 vCPUs (AMD EPYC).", "r²SCAN single point with electric field gradients (15 atoms, 8×8×8 k-mesh): 17 s on 4 vCPUs (AMD EPYC).", "Together these used 3.5 vCPU-minutes."]}}